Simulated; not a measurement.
{"formula": "Ba4CaCu2O6(CO3)", "space_group": "Amm2", "property": "piezoelectric response", "method": {"name": "r²SCAN, from the Berry phases and stresses of strained cells, the Born charges and the vibrations at Γ, at 0 K", "program": "dft", "known_error": "In our tests of r²SCAN on three crystals like wurtzite, d₃₃ was 2 to 20% from the measured one, and a soft crystal's coefficients, or those whose electrons' and atoms' parts largely cancel, can be much further off."}, "notes": ["The coefficients are the independent ones of one domain, in Voigt's notation, with x along a and y in the plane of a and b. e is for a held strain, and d for a free crystal. Both change sign in the inverted crystal."], "caution": "Some of these results are doubtful; see the notes after them.", "structure": {"cell": {"a": 8.188, "b": 8.032, "c": 8.271}, "sites": [["Ba", "8f", 0.2333, 0.2479, 0], ["Ca", "2a", 0, 0, 0.254], ["Cu", "2a", 0, 0, 0.7512], ["Cu", "2b", 0.5, 0, 0.2672], ["C", "2b", 0.5, 0, 0.7776], ["O", "2a", 0, 0, 0.5295], ["O", "2a", 0, 0, 0.9748], ["O", "2b", 0.5, 0, 0.9342], ["O", "4c", 0.2812, 0, 0.2641], ["O", "4c", 0.3624, 0, 0.702], ["O", "4d", 0, 0.2253, 0.7513]], "relaxed_in": "r²SCAN", "starting_structure": "a calculated one from the Materials Project"}, "values": {"largest_longitudinal_e_C_per_m2": 0.17, "largest_longitudinal_d_pC_per_N": 0.8, "largest_shear_d_pC_per_N": 0.2, "size_of_hydrostatic_d_pC_per_N": 2.0, "largest_longitudinal_g_mV_m_per_N": 5.6, "largest_thickness_coupling_k2_percent": 0.1, "largest_shear_thickness_coupling_k2_percent": 0.0, "largest_clamped_film_e31f_C_per_m2": 0.13, "largest_harvesting_figure_GPa": 0.11, "e_C_per_m2": {"e15": 0.01, "e24": -0.01, "e31": 0.14, "e32": 0.17, "e33": 0.17}, "d_pC_per_N": {"d15": 0.2, "d24": -0.2, "d31": 0.5, "d32": 0.6, "d33": 0.8}, "elastic_constants_GPa": {"C11": 159, "C12": 42.8, "C13": 39.1, "C22": 179, "C23": 40.6, "C33": 155, "C44": 36.5, "C55": 29.7, "C66": 14.1}}, "ground_state": {"method": "r²SCAN", "program": "dft", "energy_above_hull_meV_per_atom": 0, "magnetic_order": "none"}, "notes_on_the_results": {"notes": ["The longitudinal e is largest in size along c, at +0.17 C/m². Of that, −0.08 comes from the electrons with the atoms held, and +0.25 from the atoms' shifts.", "A plate's most nearly longitudinal thickness vibration has a coupling k² of up to 0.1%, with the plate's normal along c. Along it, the static permittivity with the cell held is 16.0, and the stiffness against stretching is 155 GPa. A shear thickness vibration's k² is under 0.1% in any cut.", "In a film that its substrate holds in the plane, the transverse coefficient e₃₁,f, which is the charge on its faces for a stretch in the plane, is up to 0.13 C/m² in size, with the film's normal along c. With that normal, e₃₁,f is +0.13 C/m² for a stretch along (x, y, z) = (0.00, 1.00, 0.00), against +0.10 for one across that. Of the +0.13, +0.01 comes from the electrons with the atoms held, and +0.12 from the atoms' shifts, to which the vibration at 147 cm⁻¹ (61% Ba, 19% Cu and 16% O, by kinetic energy) gives +0.09. The harvesting figure e₃₁,f²/ε is up to 0.11 GPa, with the normal along c, where the film's relative permittivity is 16.0.", "In size, the largest longitudinal d is 0.8 pC/N, along c. The largest voltage coefficient g of a plate with electrodes on its faces, which is d over the free crystal's permittivity, both along its normal, is 5.6 mV m/N, along c. The largest shear coefficient of any cut is 0.2 pC/N in size, with the field along (x, y, z) = (0.95, 0.00, 0.33), and the shear in a plane that contains the field. The hydrostatic coefficient, which is the polarisation that an equal pressure on all sides gives, is 2.0 pC/N in size. For a field along the polar axis, in whichever sense gives the larger result, the least of the three principal strain coefficients is 0.5 pC/N. That is no further from zero than its error of 0.8 pC/N, so its sign isn't settled.", "The remaining notes are on the crystal's structure and ground state.", "At its size, the gap in r²SCAN is typically 20 to 40% too narrow, by our tests, and can be under half the real one."]}, "run_times": {"this_property": ["r²SCAN DFPT Γ-point phonons, permittivity and Born charges with their ground state (17 atoms, 150 k-points, further k-points of its own for the field's response): 3.8 min on 16 vCPUs (Intel Xeon).", "r²SCAN single point with Berry-phase polarisation, 7 runs (17 atoms, 384 k-points): 30 to 55 s each on 16 vCPUs (Intel Xeon), summing to 4.8 min.", "Together these used 2.3 vCPU-hours."]}}